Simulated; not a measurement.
{"formula": "Ba2LaTe3", "space_group": "P-3m1", "property": "plasma frequency and Fermi velocity", "method": {"name": "r²SCAN+rVV10", "program": "The DFT code and BoltzTraP2 26.3.1", "known_error": "In our tests on 28 metals, its plasma frequencies missed the measured ones by 13% in the median and were mostly too high, most of all in the magnets Fe and FeSn, at 1.7 and 2.6 times the measured."}, "notes": ["BoltzTraP2 interpolated the bands from 619 irreducible k-points. The sums over the Fermi surface are at 300 K, without spin–orbit coupling. The plasma frequency is Drude's, unscreened. All electrons are taken to have one mean free path λ, which isn't calculated. Correlations that make electrons heavier are left out."], "values": {"plasma_frequency_eV": 2.5, "rms_fermi_velocity_1e5_m_per_s": 5.18, "resistivity_times_mean_free_path_1e-16_ohm_m2": 41.4, "lowest_plasma_frequency_eV": 1.38, "highest_plasma_frequency_eV": 2.9, "resistivity_times_mean_free_path_along_best_axis_1e-16_ohm_m2": 30.9, "resistivity_times_mean_free_path_along_worst_axis_1e-16_ohm_m2": 129}, "structure": {"cell": {"a": 4.772, "c": 11.961}, "sites": [["Ba", "2d", "1/3", "2/3", 0.3271], ["La", "1a", 0, 0, 0], ["Te", "1b", 0, 0, 0.5], ["Te", "2d", "1/3", "2/3", 0.8502]], "relaxed_in": "r²SCAN+rVV10", "starting_structure": "a calculated one from the Open Quantum Materials Database"}, "ground_state": {"method": "r²SCAN+rVV10", "program": "dft", "energy_above_hull_meV_per_atom": 27, "magnetic_order": "none"}, "notes_on_the_results": {"notes": ["The plasma frequency is 2.90 eV in the ab plane and 1.38 along c, with a root mean square of 2.50. On their own k-mesh, these sums have 0.35 states per eV and atom at the Fermi level.", "The resistivity times λ is 30.9 × 10⁻¹⁶ Ω m² in the ab plane and 129 along c, with a harmonic mean of 41.4."]}, "run_times": {"this_property": ["r²SCAN+rVV10 single point with band energies (6 atoms, 243 k-points, bands at 50 k-points): 20 s on 4 vCPUs (AMD EPYC).", "r²SCAN+rVV10 single point with band energies, 6 runs (6 atoms, 243 k-points): from 8 s (bands at 119 k-points) to 15 s (bands at 619 k-points) on 16 vCPUs (AMD EPYC), summing to 74 s.", "BoltzTraP2, band interpolation and Boltzmann transport, 4 runs (6 atoms, 2 bands): from 2 s (119 irreducible k-points) to 4 s (619 irreducible k-points) on 4 vCPUs (AMD EPYC), summing to 12 s.", "Together these used 22 vCPU-minutes."]}}